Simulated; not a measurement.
{"formula": "La3NS3", "space_group": "Pnma", "property": "Seebeck coefficient against doping and temperature", "of": {"carriers": "holes"}, "method": {"name": "Boltzmann equation at a constant relaxation time, on r²SCAN's bands with spin–orbit coupling", "program": "The DFT code and BoltzTraP2 26.3.1", "known_error": "In our only tests with gaps over 1 eV in r²SCAN, on three oxides and TiCoSb, whose gaps reach 2.2 eV, it fell short of all 14 measured coefficients, typically by a third. Our checks add no k-points between the lines that a note describes, so a value can occasionally be off by several times what they show, above all where many bands cross near an edge, as in a supercell."}, "notes": ["Each mass is that of one parabolic band with as many holes and the same conductivity or Seebeck coefficient.", "While one sign of carrier conducts, the coefficient depends on how the relaxation time changes with energy, and not on its length. The second set of values has scattering in proportion to the density of states, which in doped crystals missed measurements by more, nearly always falling short, and sometimes had the wrong sign.", "Doping only moves the Fermi level in the static crystal's bands, which is crude at 10²¹ per cm³. Phonon drag and polarons are left out, and whether the crystal can be so doped or so heated isn't calculated.", "The remaining notes are on the crystal's structure and ground state.", "The gap in r²SCAN is typically 20 to 30% too narrow, by our tests."], "caution": "Some of these results are doubtful; see the notes after them.", "structure": {"cell": {"a": 12.317, "b": 4.165, "c": 13.268}, "sites": [["La", "4c", 0.0364, 0.25, 0.1522], ["La", "4c", 0.0913, 0.25, 0.626], ["La", "4c", 0.226, 0.25, 0.8693], ["N", "4c", 0.0525, 0.25, 0.7978], ["S", "4c", 0.0751, 0.25, 0.3925], ["S", "4c", 0.2681, 0.25, 0.203], ["S", "4c", 0.3579, 0.25, 0.5003]], "relaxed_in": "r²SCAN", "starting_structure": "a calculated one from the Materials Project"}, "values": {"net_doping_per_cm3": [1e+18, 1e+19, 1e+20, 1e+21], "seebeck_coefficient_microvolt_per_K": {"300 K": [636, 437, 241, 80], "600 K": [723, 524, 328, 145], "900 K": [773, 576, 379, 188]}, "seebeck_coefficient_with_scattering_by_density_of_states_microvolt_per_K": {"300 K": [602, 404, 204, 16], "600 K": [675, 476, 279, 94], "900 K": [714, 532, 334, 147]}, "seebeck_coefficient_by_axis_microvolt_per_K": {"a": {"300 K": [631, 432, 234, 64], "600 K": [709, 511, 314, 129], "900 K": [754, 557, 359, 167]}, "b": {"300 K": [633, 435, 238, 73], "600 K": [714, 516, 319, 133], "900 K": [765, 568, 370, 181]}, "c": {"300 K": [null, null, null, 210], "600 K": [847, 648, 449, 241], "900 K": [857, 661, 462, 258]}}, "conductivity_over_relaxation_time_1e18_per_ohm_m_s": {"300 K": [0.011, 0.11, 1.0, 6.7], "600 K": [0.0066, 0.066, 0.64, 5.1], "900 K": [0.0048, 0.048, 0.47, 4.1]}, "conductivity_over_relaxation_time_by_axis_1e18_per_ohm_m_s": {"a": {"300 K": [0.013, 0.13, 1.2, 7.2], "600 K": [0.0072, 0.072, 0.69, 5.2], "900 K": [0.0048, 0.048, 0.47, 3.9]}, "b": {"300 K": [0.019, 0.19, 1.8, 11], "600 K": [0.011, 0.11, 1.1, 8.2], "900 K": [0.0077, 0.077, 0.75, 6.4]}, "c": {"300 K": [null, null, null, 1.5], "600 K": [0.0015, 0.015, 0.16, 1.9], "900 K": [0.0018, 0.018, 0.18, 1.9]}}, "undoped_seebeck_coefficient_microvolt_per_K": {"900 K": -755}, "undoped_seebeck_coefficient_with_scattering_by_density_of_states_microvolt_per_K": {"900 K": -917}, "undoped_seebeck_coefficient_by_axis_microvolt_per_K": {"a": {"900 K": -714}, "b": {"900 K": -700}, "c": {"900 K": -881}}, "undoped_conductivity_over_relaxation_time_1e18_per_ohm_m_s": {"900 K": 0.00037}, "undoped_conductivity_over_relaxation_time_by_axis_1e18_per_ohm_m_s": {"a": {"900 K": 0.00032}, "b": {"900 K": 0.00048}, "c": {"900 K": 0.00031}}, "undoped_carriers_of_each_sign_per_cm3": {"900 K": 8400000000000000.0}, "fermi_level_below_the_valence_band_top_eV": {"300 K": [-0.14, -0.08, -0.02, 0.08], "600 K": [-0.34, -0.22, -0.1, 0.04], "900 K": [-0.56, -0.38, -0.2, 0.0]}, "conductivity_mass_in_electron_masses": {"300 K": [2.6, 2.6, 2.7, 4.2], "600 K": [4.3, 4.3, 4.4, 5.6], "900 K": [5.9, 5.9, 6.0, 6.9]}, "seebeck_mass_in_electron_masses": {"300 K": [3.0, 3.0, 2.9, 2.8], "600 K": [3.0, 3.0, 2.9, 2.9], "900 K": [2.9, 2.9, 2.9, 2.9]}, "highest_power_factor_over_relaxation_time_1e10_W_per_m_K2_s": {"300 K": 6.6, "600 K": 11, "900 K": 14}, "doping_at_that_power_factor_per_cm3": {"300 K": 2e+20, "600 K": 6e+20, "900 K": 1e+21}, "seebeck_coefficient_at_that_power_factor_microvolt_per_K": {"300 K": 178, "600 K": 178, "900 K": 188}, "gap_of_these_bands_eV": 1.63}, "ground_state": {"method": "r²SCAN", "program": "dft", "energy_above_hull_meV_per_atom": 0, "magnetic_order": "none"}, "notes_on_the_results": {"notes": ["The bands have a gap of 1.63 eV, against a gap of 1.66 eV without spin–orbit coupling. r²SCAN puts empty f bands too low and filled ones too high, so these results would be unreliable if the narrow f bands of La lay near a band edge, which this calculation doesn't tell.", "The sums count the calculated bands' states within 1.2 eV of the band edges, with BoltzTraP2's limit on the Fermi function's argument (fd._FD_XMAX) set to 60. For the second set, our script finds the mean squared velocity at each energy in bins of 0.005 meV, on up to eight randomly shifted k-meshes.", "BoltzTraP2 interpolated the bands from 231 k-points that symmetry leaves distinct, and misses further points near the edges by about 5 meV. The crystal's lattice planes lie up to 13.3 Å apart, so each k-point near a band edge was put on a line of 12 across the zone, at right angles to those planes. As a check, the sums were repeated with lines of half as many, and with a Fourier series that is smoother from one line to the next, each time with other random shifts. That changes the given tables of Seebeck coefficients and conductivities by 5% or less, with a coefficient's size taken as at least 86 μV/K and at most 500. Any that it changes by over 5%, or doesn't give, is null, as is an axis's coefficient wherever its conductivity is. So is any mass or power factor that rests on one, or itself changes by over 10%, or whose best doping isn't settled.", "At 900 K and light doping, the undoped crystal's own electrons and holes shrink the second set's values. Those values then hang on the gap.", "The undoped values hang on the gap, and the coefficient above all on the assumption that electrons and holes have the same relaxation time. At 900 K they hold only for a perfect crystal, since a real one's defects can outnumber so few carriers. At 300 and 600 K so few carriers cross the gap that they aren't given.", "The values without an axis are for grains of all orientations side by side. It can conduct under 5% as well along c as it does at best, so the coefficient there is of little use.", "The highest power factor is sought among the dopings of 10¹⁷ to 10²¹ per cm³ that give the coefficient the carriers' own sign, and leave the Fermi level within 0.5 eV of the gap. At 900 K it is still rising at one of those limits."]}, "run_times": {"this_property": ["r²SCAN+SOC single point with band energies, 3 runs (28 atoms, 20 k-points): from 53 s (bands at 20 k-points) to 3.1 min (bands at 97 k-points) on 16 vCPUs (AMD EPYC), summing to 4.9 min.", "r²SCAN+SOC single point with band energies (28 atoms, 20 k-points, bands at 139 k-points): 14 min on 16 vCPUs (Intel Xeon).", "BoltzTraP2, band interpolation and Boltzmann transport, 3 runs (28 atoms, 23 bands): from 17 s to 23 s (both of those: 231 irreducible k-points) on 4 vCPUs (Intel Xeon), summing to 58 s.", "Together these used 5.2 vCPU-hours."]}}